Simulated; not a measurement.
{"formula": "Ti(HPO4)2·H2O", "space_group": "P2_1/c", "property": "band gap under pressure", "method": {"name": "r²SCAN+rVV10, from cells of slightly less and more volume with the shape and atoms relaxed, at 0 K", "program": "dft", "known_error": "In our tests of r²SCAN on nine mostly stiff crystals without moments, the gap's dE/d ln V was on average 1.0 eV from the measured one and its dE/dP 7 meV per GPa, though a soft crystal's error per GPa can be many times that."}, "notes": ["Its molecules, chains or layers are only weakly bound to one another, so the modulus, and any slope per GPa, is rough.", "The remaining notes are on the crystal's structure and ground state.", "In a wide-gap oxide of Ti, V, Nb, Ta, Mo or W, the gap in r²SCAN+rVV10 is typically 0 to 15% below the measured edge of absorption, by our tests."], "caution": "Some of these results are doubtful; see the notes after them.", "values": {"gap_slope_with_pressure_meV_per_GPa": 0.6, "gap_slope_with_log_volume_eV": -0.02, "least_direct_gap_slope_with_log_volume_eV": -0.08, "hydrostatic_bulk_modulus_GPa": 31.0}, "structure": {"cell": {"a": 8.559, "b": 4.951, "c": 15.854, "beta": 110.56}, "sites": [["Ti", "4e", 0.2414, 0.2541, 0.4889], ["H", "4e", 0.1564, 0.0685, 0.737], ["H", "4e", 0.1986, 0.6028, 0.7528], ["H", "4e", 0.3082, 0.7174, 0.3311], ["H", "4e", 0.4218, 0.7378, 0.2283], ["P", "4e", 0.0011, 0.754, 0.3891], ["P", "4e", 0.4698, 0.7411, 0.102], ["O", "4e", 0.0548, 0.0392, 0.9088], ["O", "4e", 0.0944, 0.2403, 0.7155], ["O", "4e", 0.1184, 0.1547, 0.5646], ["O", "4e", 0.1524, 0.5583, 0.9128], ["O", "4e", 0.2615, 0.7285, 0.2658], ["O", "4e", 0.3198, 0.5742, 0.5598], ["O", "4e", 0.375, 0.1555, 0.9144], ["O", "4e", 0.4294, 0.0484, 0.5675], ["O", "4e", 0.4826, 0.2535, 0.7938]], "relaxed_in": "r²SCAN+rVV10", "starting_structure": "a measured one from the Crystallography Open Database"}, "ground_state": {"method": "r²SCAN+rVV10", "program": "dft", "energy_above_hull_meV_per_atom": 0, "band_gap_eV": 3.58, "magnetic_order": "none"}, "notes_on_the_results": {"notes": ["With 2% less and more volume (steps of 0.02 in ln V), and the shape and atoms relaxed, the pressure changes by +0.67 and −0.57 GPa, which is a bulk modulus of 31.0 GPa. Each 1% of volume changes a by 0.23%, b by 0.22% and c by 0.48%, and the angles too.", "The r²SCAN+rVV10 gap changes by 0 meV when squeezed and by −1 meV when stretched, so dE/d ln V is −0.02 eV and dE/dP is 0.6 meV per GPa.", "The least direct gap changes by +1 meV when squeezed and by −2 meV when stretched, so its dE/d ln V is −0.08 eV and its dE/dP is 2.5 meV per GPa.", "A slope of under 1 eV in the volume is within the method's error, so even its sign is unsure."]}, "run_times": {"this_property": ["r²SCAN+rVV10 relaxation in a fixed cell, 7 runs (64 atoms, 72 k-points): from 52 s (1 step) to 2.6 min (7 steps) on 16 vCPUs (Intel Xeon), summing to 11 min.", "r²SCAN+rVV10 single point with band energies, 3 runs (64 atoms, 18 k-points, bands at 32 k-points): 28 to 42 s each on 16 vCPUs (Intel Xeon), summing to 1.7 min.", "Together these used 3.4 vCPU-hours."]}}